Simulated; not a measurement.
{"material": "Sb(0001) on La₂SiO₅(100) (X1 oxyorthosilicate structure)", "family": "metal films on oxides and halides", "design": {"metal": "Sb(0001)", "substrate": "La2SiO5(100)"}, "interface": "Sb(0001) on La₂SiO₅(100) (X1 oxyorthosilicate structure)", "metal_structure": "α-arsenic", "model": "A clean film on a clean face, at 0 K. It is strained to a common cell with at least six of its atoms to a layer, and never to a smaller one or a multiple of that, even where the two lattices match, so it usually meets the face at many different sites. The work of adhesion is the work to part them, or twice the metal's surface energy if that is less. The contact angle follows from it by the Young–Dupré equation.", "method": "r²SCAN+rVV10 with PAW at 450 eV, in the DFT code. The learned potential PET-MAD searched for the face's reconstruction and the film's placing, and DFT relaxed the lowest that it found, with the ceramic's lower half held and the film's outer layers rigid. There is no dipole correction. Each material's crystal and surface energy, and an insulator's band edges, were calculated once beforehand, and aren't among this design's timed runs.", "check_against_measurements": {"summary": "The work of adhesion was compared with published wetting, mostly read at second hand (Harding 1970, Ogino 1973, Li 1992, Gladkikh 2015, and others). Nearly all is of liquid drops, whose works were divided by 0.78, the median ratio of the liquids' measured tensions to the calculated surface energies. On 46 pairs, changes were 0.73 J/m² off, against 0.84 for predicting none, but changes of substrate alone were no better than predicting none, and Fe, Co and Ni on silica came out about 1 J/m² too low. So the least change is supported only for a change of metal. A single contact angle, fitted to all pairs, does better, at 0.60. Pairs that reacted in the laboratory were left out, though some are allowed here, such as Ti on MgO. The angle was not scored, and the height and the barrier are unchecked. Three pairs that were found later, on Y₂O₃ and BaTiO₃, were missed by 0.4 to 0.6 J/m², and leave those figures nearly as they are. Only 16 of the listed crystals were compared, so the rest are unchecked, as are films of Sb, Bi and compounds.", "properties": {"work of adhesion": {"bar": "missed, with an error in a change of 0.73 J/m² where at most 0.45 was allowed, and 73% of signs right where 80% were needed", "least_change_taken_as_resolved": "0.8 J/m²"}}, "failed": {"a work of adhesion's change between two substrates": "an error in a change of 0.68 J/m², against a bar of 0.45 and 0.60 for predicting no change"}}, "known_limit": "The work to part is the strained film's, while the metal's surface energy is the unstrained one. The contact angle, the cap on the work of adhesion and any interface energy therefore mix the two, and may be biased where the strain changes the film's area by over 5%, as it does in this cell. The size of that bias wasn't calculated.", "warnings": ["To fit the cell, the film is strained by over 7% in one direction, far more than a thick film would hold. The work to part is that strained film's, while the metal's surface energy, which sets the contact angle and caps the work of adhesion, is the unstrained one."], "work_of_adhesion_J_per_m2": 0.4, "work_to_part_J_per_m2": 0.4, "work_to_part_before_sides_relax_J_per_m2": 0.49, "work_to_part_by_PET_MAD_J_per_m2": 0.23, "contact_angle_degrees": 71, "metal_surface_energy_J_per_m2": 0.3, "ceramic_surface_energy_mean_of_both_faces_J_per_m2": 1.08, "first_layer_above_highest_ceramic_atom_angstrom": 2.79, "first_layer_to_nearest_ceramic_atom": {"Sb–O": {"least_angstrom": 2.62, "mean_angstrom": 3.25}, "Sb–La": {"least_angstrom": 3.4, "mean_angstrom": 3.74}, "Sb–Si": {"least_angstrom": 3.56, "mean_angstrom": 4.14}}, "in_the_top_angstrom_of_a_cell_of_the_bare_face": "6 O, 2 La and 2 Si", "area_angstrom2": 104.9, "film_principal_strains": [0.0831, -0.0044], "angle_as_laid_between_film_shortest_in_plane_bond_and_face_shortest_repeat_degrees": 0.0, "k_mesh": [4, 2, 1], "electron_barrier_with_HSE06_edges_eV": 3.61, "ceramic_HSE06_gap_on_its_mesh_eV": 6.28, "barrier_range_over_the_middle_atoms_eV": 0.62, "barrier_definition": "The bulk's HSE06 conduction edge, lined up on the electrostatic potential at the slab's middle atoms, less the slab's r²SCAN+rVV10 Fermi level. The range is the span of those atoms' line-ups. That span is between single sites of a thin, relaxed slab, and isn't the mean's error. In 173 test designs the innermost atoms alone moved the mean by at most about 0.25 eV.", "bulk_HSE06_and_r2SCAN_edges_seconds_on_16_CPUs": 377, "crystals": ["La₂SiO₅ is indexed in P21/c, with a = 9.288 Å, b = 7.463 Å, c = 7.031 Å, β = 108.5°, as DFT relaxed it. It started from the Materials Project's entry mp-5152, which PET-MAD relaxed first.", "Sb is indexed in R-3m, with a = 4.328 Å, c = 11.344 Å, as DFT relaxed it. It started from the Crystallography Open Database's entry 9009655, which PET-MAD relaxed first."], "structure_relaxed_by_PET_MAD": {"cell_angstrom": [[-7.463, 0.0, 0.0], [0.0, -14.063, 0.0], [0.0, 0.0, 29.931]], "elements": ["O", "O", "O", "O", "La", "La", "La", "La", "O", "O", "O", "O", "Si", "Si", "Si", "Si", "O", "O", "O", "O", "O", "O", "O", "O", "O", "O", "O", "O", "La", "La", "La", "La", "La", "La", "La", "La", "O", "O", "O", "O", "O", "O", "O", "O", "O", "O", "O", "O", "Si", "Si", "Si", "Si", "O", "O", "O", "O", "La", "La", "La", "La", "O", "O", "O", "O", "Sb", "Sb", "Sb", "Sb", "Sb", "Sb", "Sb", "Sb", "Sb", "Sb", "Sb", "Sb", "Sb", "Sb", "Sb", "Sb", "Sb", "Sb", "Sb", "Sb", "Sb", "Sb", "Sb", "Sb", "Sb", "Sb", "Sb", "Sb", "Sb", "Sb", "Sb", "Sb", "Sb", "Sb", "Sb", "Sb"], "positions_angstrom": [[-2.059, -3.655, 5.5], [-2.059, -10.687, 5.5], [-1.668, -0.139, 5.501], [-1.668, -7.17, 5.501], [-4.406, -3.76, 5.561], [-4.406, -10.791, 5.561], [-6.784, -0.244, 5.561], [-6.784, -7.275, 5.561], [-4.18, -1.433, 5.518], [-4.18, -8.465, 5.518], [-7.01, -4.949, 5.517], [-7.01, -11.98, 5.517], [-0.591, -3.838, 6.141], [-0.591, -10.869, 6.141], [-3.137, -0.322, 6.142], [-3.137, -7.353, 6.142], [-4.153, -6.03, 6.192], [-4.153, -13.062, 6.192], [-7.038, -2.514, 6.192], [-7.038, -9.546, 6.192], [-0.87, -4.089, 7.774], [-0.87, -11.12, 7.774], [-2.858, -0.572, 7.774], [-2.858, -7.604, 7.774], [-6.56, -0.21, 7.823], [-6.56, -7.241, 7.823], [-4.633, -3.725, 7.822], [-4.633, -10.756, 7.822], [-4.654, -6.041, 8.697], [-4.654, -13.072, 8.697], [-6.54, -2.526, 8.697], [-6.54, -9.557, 8.697], [-0.948, -6.275, 9.031], [-0.95, -13.297, 9.032], [-2.779, -2.756, 9.022], [-2.783, -9.784, 9.041], [-2.84, -5.093, 9.849], [-2.844, -12.124, 9.856], [-0.897, -1.571, 9.848], [-0.883, -8.616, 9.856], [-4.625, -1.252, 9.851], [-4.644, -8.284, 9.891], [-6.543, -4.778, 9.851], [-6.561, -11.788, 9.886], [-0.378, -6.292, 11.473], [-0.413, -13.326, 11.466], [-3.334, -2.774, 11.47], [-3.326, -9.811, 11.486], [-4.347, -1.454, 11.49], [-4.32, -8.479, 11.526], [-6.852, -4.956, 11.488], [-6.864, -12.007, 11.522], [-0.438, -3.805, 11.987], [-0.423, -10.859, 12.087], [-3.316, -0.308, 12.043], [-3.281, -7.323, 12.042], [-0.689, -1.516, 12.167], [-0.618, -8.546, 12.19], [-3.073, -5.027, 12.171], [-3.081, -12.071, 12.182], [-5.81, -1.619, 12.139], [-5.751, -8.631, 12.244], [-5.407, -5.09, 12.182], [-5.415, -12.186, 12.2], [-5.435, -15.456, 15.381], [-9.165, -13.187, 15.479], [-5.465, -20.158, 15.344], [-9.207, -17.753, 15.498], [-5.457, -24.846, 15.329], [-9.187, -22.498, 15.57], [-10.4, -15.457, 16.913], [-6.599, -13.107, 16.837], [-10.427, -20.125, 16.869], [-6.611, -17.81, 16.827], [-10.411, -24.879, 16.855], [-6.597, -22.506, 16.869], [-7.764, -15.467, 19.14], [-4.033, -13.123, 19.14], [-7.764, -20.155, 19.14], [-4.033, -17.811, 19.14], [-7.764, -24.842, 19.14], [-4.033, -22.498, 19.14], [-5.277, -15.467, 20.65], [-9.008, -13.123, 20.65], [-5.277, -20.155, 20.65], [-9.008, -17.811, 20.65], [-5.277, -24.842, 20.65], [-9.008, -22.498, 20.65], [-10.252, -15.467, 22.921], [-6.52, -13.124, 22.921], [-10.252, -20.155, 22.921], [-6.52, -17.811, 22.921], [-10.252, -24.842, 22.921], [-6.52, -22.498, 22.921], [-7.764, -15.467, 24.431], [-4.033, -13.123, 24.431], [-7.764, -20.155, 24.431], [-4.033, -17.811, 24.431], [-7.764, -24.842, 24.431], [-4.033, -22.498, 24.431]]}, "structure_relaxed_by_DFT": {"cell_angstrom": [[-7.463, 0.0, 0.0], [0.0, -14.063, 0.0], [0.0, 0.0, 29.931]], "elements": ["O", "O", "O", "O", "La", "La", "La", "La", "O", "O", "O", "O", "Si", "Si", "Si", "Si", "O", "O", "O", "O", "O", "O", "O", "O", "O", "O", "O", "O", "La", "La", "La", "La", "La", "La", "La", "La", "O", "O", "O", "O", "O", "O", "O", "O", "O", "O", "O", "O", "Si", "Si", "Si", "Si", "O", "O", "O", "O", "La", "La", "La", "La", "O", "O", "O", "O", "Sb", "Sb", "Sb", "Sb", "Sb", "Sb", "Sb", "Sb", "Sb", "Sb", "Sb", "Sb", "Sb", "Sb", "Sb", "Sb", "Sb", "Sb", "Sb", "Sb", "Sb", "Sb", "Sb", "Sb", "Sb", "Sb", "Sb", "Sb", "Sb", "Sb", "Sb", "Sb", "Sb", "Sb", "Sb", "Sb"], "positions_angstrom": [[-2.059, -3.655, 5.5], [-2.059, -10.687, 5.5], [-1.668, -0.139, 5.501], [-1.668, -7.17, 5.501], [-4.406, -3.76, 5.561], [-4.406, -10.791, 5.561], [-6.784, -0.244, 5.561], [-6.784, -7.275, 5.561], [-4.18, -1.433, 5.518], [-4.18, -8.465, 5.518], [-7.01, -4.949, 5.517], [-7.01, -11.98, 5.517], [-0.591, -3.838, 6.141], [-0.591, -10.869, 6.141], [-3.137, -0.322, 6.142], [-3.137, -7.353, 6.142], [-4.153, -6.03, 6.192], [-4.153, -13.062, 6.192], [-7.038, -2.514, 6.192], [-7.038, -9.546, 6.192], [-0.87, -4.089, 7.774], [-0.87, -11.12, 7.774], [-2.858, -0.572, 7.774], [-2.858, -7.604, 7.774], [-6.56, -0.21, 7.823], [-6.56, -7.241, 7.823], [-4.633, -3.725, 7.822], [-4.633, -10.756, 7.822], [-4.654, -6.041, 8.697], [-4.654, -13.072, 8.697], [-6.54, -2.526, 8.697], [-6.54, -9.557, 8.697], [-0.943, -6.274, 8.975], [-0.942, -13.294, 8.982], [-2.782, -2.758, 8.967], [-2.79, -9.78, 8.991], [-2.821, -5.07, 9.82], [-2.834, -12.107, 9.838], [-0.905, -1.552, 9.833], [-0.89, -8.589, 9.825], [-4.664, -1.26, 9.9], [-4.659, -8.296, 9.902], [-6.518, -4.798, 9.865], [-6.537, -11.795, 9.909], [-0.414, -6.251, 11.519], [-0.422, -13.324, 11.476], [-3.273, -2.751, 11.482], [-3.284, -9.781, 11.503], [-4.313, -1.451, 11.517], [-4.315, -8.475, 11.53], [-6.843, -4.945, 11.494], [-6.856, -12.017, 11.534], [-0.408, -3.765, 11.968], [-0.416, -10.871, 12.11], [-3.271, -0.307, 12.061], [-3.298, -7.301, 12.044], [-0.809, -1.501, 12.121], [-0.647, -8.548, 12.118], [-2.96, -5.028, 12.114], [-3.003, -12.046, 12.134], [-5.734, -1.602, 12.284], [-5.731, -8.637, 12.285], [-5.412, -5.074, 12.234], [-5.422, -12.187, 12.26], [-5.479, -15.436, 14.883], [-9.188, -13.15, 15.215], [-5.592, -20.199, 14.908], [-9.249, -17.758, 15.202], [-5.579, -24.804, 14.919], [-9.286, -22.498, 15.308], [-10.486, -15.442, 16.571], [-6.616, -13.065, 16.498], [-10.572, -20.124, 16.543], [-6.64, -17.823, 16.441], [-10.557, -24.873, 16.547], [-6.683, -22.514, 16.579], [-7.836, -15.463, 18.733], [-4.105, -13.119, 18.733], [-7.836, -20.15, 18.733], [-4.105, -17.806, 18.733], [-7.836, -24.838, 18.733], [-4.105, -22.494, 18.733], [-5.348, -15.463, 20.243], [-9.08, -13.119, 20.243], [-5.348, -20.15, 20.243], [-9.08, -17.806, 20.243], [-5.348, -24.838, 20.243], [-9.08, -22.494, 20.243], [-10.324, -15.463, 22.514], [-6.592, -13.119, 22.514], [-10.324, -20.15, 22.514], [-6.592, -17.806, 22.514], [-10.324, -24.838, 22.514], [-6.592, -22.494, 22.514], [-7.836, -15.463, 24.025], [-4.105, -13.119, 24.025], [-7.836, -20.15, 24.025], [-4.105, -17.806, 24.025], [-7.836, -24.838, 24.025], [-4.105, -22.494, 24.025]]}, "run_times": ["search of a film's placings with PET-MAD (100 atoms): 50 s on 16 vCPUs (AMD EPYC).", "r²SCAN+rVV10 relaxation of a slab, 5 runs (36 to 100 atoms): 33 to 344 s each on 16 vCPUs (AMD EPYC, Intel Xeon).", "r²SCAN+rVV10 levels of a slab (100 atoms): 82 s on 16 vCPUs (AMD EPYC)."]}